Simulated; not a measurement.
{"formula": "RbAu(IO3)4", "space_group": "C2", "property": "band gap", "method": {"name": "HSE06, without phonons or spin–orbit coupling, but for the values that name the coupling", "program": "dft", "known_error": "In our tests on 150 semiconductors to which it gave 1 to 4 eV, HSE06 missed the measured gap by 0.3 eV on average, and was up to about 1 eV too narrow in ionic ones."}, "notes": ["HSE06's band edges were sought on its k-mesh, at points where the ground state's bands lie at or near their edges, and where its own levels pointed to a narrower gap. So a place that symmetry doesn't fix is usually taken from those bands, and is only rough.", "The change that spin–orbit coupling makes to the gap is from HSE06 made self-consistent with it.", "Coordinates of k are in the reciprocal axes of the conventional cell."], "structure": {"cell": {"a": 13.637, "b": 5.549, "c": 8.395, "beta": 108.8}, "sites": [["Rb", "2a", 0, 0.0008, 0], ["Au", "2b", 0, 0.1697, 0.5], ["I", "4c", 0.1544, 0.4753, 0.3453], ["I", "4c", 0.1782, 0.4261, 0.833], ["O", "4c", 0.0297, 0.5481, 0.1996], ["O", "4c", 0.1007, 0.1513, 0.7307], ["O", "4c", 0.1185, 0.1665, 0.409], ["O", "4c", 0.15, 0.6371, 0.5292], ["O", "4c", 0.199, 0.3009, 0.04], ["O", "4c", 0.2025, 0.8355, 0.1973]], "relaxed_in": "r²SCAN", "starting_structure": "a measured one from the Crystallography Open Database"}, "values": {"band_gap_eV": 3.73, "gap_type": "indirect, but nearly direct", "valence_top_at": "near k = (0.33, 0, 0.33)", "conduction_bottom_at": "zone-boundary point k = (1, 0, −0.5)", "least_direct_gap_eV": 3.75, "least_direct_gap_at": "zone-boundary point k = (1, 0, −0.5)", "band_gap_with_spin_orbit_eV": 3.77, "least_direct_gap_with_spin_orbit_eV": 3.79}, "measured": ["Measured: band gap 2.5 eV."], "ground_state": {"method": "r²SCAN", "program": "dft", "energy_above_hull_meV_per_atom": 0, "band_gap_eV": 2.64, "band_gap_with_spin_orbit_eV": 2.65, "magnetic_order": "none"}, "run_times": {"this_property": ["HSE06 single point with band energies, 2 runs (18 atoms): 30 s (15 k-points, bands at 3 k-points) and 53 s (36 k-points, bands at 5 k-points) on 16 vCPUs (AMD EPYC).", "HSE06+SOC single point with band energies (18 atoms, 15 k-points, bands at 3 k-points): 2.3 min on 32 vCPUs (AMD EPYC).", "Together these used 96 vCPU-minutes."]}}